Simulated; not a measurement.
{"material": "amorphous Tm₀.₈Nb₀.₂O₁.₇ on InP", "family": "amorphous insulators on silicon, germanium and other cubic channels", "design": {"channel": "InP", "host": "Tm", "guest": "Nb", "share": 0.2, "nitrogen": 0}, "what": "band alignment of amorphous Tm₀.₈Nb₀.₂O₁.₇ and InP(001), as the mean of 10 stacks", "method": "A stack is periodic, with two abrupt interfaces on InP(001), and has no native oxide, interlayer, hydrogen or fixed charge. Both of the channel's faces end in In. The insulator has just enough extra anions to take the electrons of the faces' cut bonds. The insulator was melted and quenched between the faces by the learned potential PET-MAD, with every mass set to 25 u, under restraints that keep the channel whole, its back bonds free of anions, the anions apart and the film unpolarised. Then r²SCAN relaxed it for up to about eight steps at one k-point, with the channel's inner planes held, and lined up the two sides by the potentials at their atoms. The insulator's edges are medians over 6 cells of the glass alone, which PET-MAD quenched and r²SCAN relaxed. They are from PBE0 with 1/ε∞ of exact exchange, in one snapshot of PET-MAD's zero-point and 300 K vibrations. The channel's edges are HSE06's at r²SCAN's lattice, with the valence edge raised as spin–orbit coupling raises r²SCAN's. The code is our DFT code, but for the channel's lattice and spin–orbit shift and the glass's ε∞, which are VASP's. The optical permittivity is from r²SCAN in VASP.", "check_against_measurements": {"summary": "This method failed its check, against internal photoemission from one group on 12 channels and photoemission from seven groups on silicon. Between channels, a change in the insulator's conduction edge over the channel's valence edge was 0.68 eV off (root mean square), where 0.5 was allowed and predicting no change gives 0.70. A change of insulator was 0.69 eV off for electrons, against 0.64, and 0.87 for holes, against 0.92. Without silica, both were about twice as far off as predicting no change. Against internal photoemission, the conduction edges of insulators other than silica lay 0.5 eV too low on silicon, on average, and 0.5 eV too high on germanium. Barriers for holes were 0.7 eV too high on average, and Al₂O₃'s and HfO₂'s on silicon 0.9 to 2.3 eV too high. Nine of the alloy channels weren't compared, SiGe among them. The channel's gap, which the barrier for electrons subtracts, is unchecked, as are the density, the permittivity and the bonds.", "properties": {}}, "known_limit": "Where our DFT code holds a lanthanide's 4f shell in the core, it uses pslibrary's PAW files with an added f projector. That projector was set by agreement with VASP, so a repeat in VASP isn't wholly independent.", "caveats": ["The potential feels no long-range field, and it sets where the ions near the interface end up, and so the interface's dipole. Melting eight pairs again in r²SCAN moved their mean barriers by up to 0.7 eV, and the standard errors leave that out.", "A stack has a gap if r²SCAN gives it over 0.3 eV at its one k-point. The others are averaged in, and the mean is unsound if they are the majority.", "The learned potential treated Tm as Lu. DFT has Tm with its 4f shell in the core, so the edges leave out any 4f levels.", "By our own rule, a cell is partly crystallised if its cations' strongest Bragg peak is over half a perfect crystal's. Glassy ones have 0.15 to 0.4 of it, and some lie between.", "The hybrid's gaps of these glasses can miss those of real films by about 2 eV either way. Silica's is 9.9 eV against a measured 8.9 (Afanas'ev and Stesmans, 2000)."], "percent_of_stacks_with_a_gap": 100.0, "channel_gap_ev": 1.329, "values": {"electron_barrier_ev": 2.134, "hole_barrier_ev": 1.851, "insulator_gap_ev": 5.314, "density_g_cm3": 8.161, "optical_permittivity": 4.004}, "standard_errors_of_sampling": {"electron_barrier_ev": 0.127, "hole_barrier_ev": 0.109, "insulator_gap_ev": 0.06, "density_g_cm3": 0.129, "optical_permittivity": 0.059}, "standard_deviation_between_stacks_ev": 0.327, "with_the_glass_edges_from": {"r2scan": {"electron_barrier_ev": 1.473, "hole_barrier_ev": 0.866}, "hse06": {"electron_barrier_ev": 1.886, "hole_barrier_ev": 1.534}, "dielectric_dependent_pbe0_at_rest": {"electron_barrier_ev": 2.28, "hole_barrier_ev": 1.951}}, "partly_crystallised_but_counted_with_the_rest": {"stacks": "0 of 10", "cells_of_the_glass": "0 of 6"}, "definitions": "The barrier for holes is the channel's valence edge less the insulator's, and that for electrons is the insulator's conduction edge less the channel's. By our own rule, the glass's valence edge passes over one filled level for every 20 anions, which in oxides usually puts it 0.2 to 0.7 eV under the highest, and with nitrogen can put it further. Its conduction edge passes over up to as many empty levels that are spread over fewer than ten atoms.", "run_times": ["r²SCAN and HSE06 on the channel's crystal in our DFT code (8 atoms): 28 s on 16 vCPUs (AMD EPYC).", "melt, quench and vibrations of the glass with PET-MAD, 6 runs (97 atoms): 1,325 to 2,399 s each on 4 vCPUs (AMD EPYC, Intel Xeon).", "r²SCAN relaxation of the glass in our DFT code, 6 runs (97 atoms): 447 to 767 s each on 16 vCPUs (AMD EPYC, Intel Xeon).", "levels of the glass in our DFT code, once with HSE06 and twice with dielectric-dependent PBE0, 6 runs (97 atoms): 225 to 471 s each on 16 vCPUs (AMD EPYC, Intel Xeon).", "melt and quench of the insulator on the channel with PET-MAD, 10 runs (235 atoms): 542 to 2,800 s each on 16 vCPUs (AMD EPYC, Intel Xeon).", "r²SCAN relaxation of the stack in our DFT code, 10 runs (235 atoms): 263 to 876 s each on 16 vCPUs (AMD EPYC, Intel Xeon)."]}